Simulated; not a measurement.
{"material": "ZrO2 with La on 6.25% of the cation sites, Ga on 6.25% of the cation sites and compensating vacancies on 3.12% of the O sites, stress-free", "wanted": "its permittivity, stiffness and piezoelectric constants", "series": ["ZrO2 with 2 La on cation sites, 2 X on cation sites and 2 anion vacancies, in a cell of 32 formula units, stress-free: the element X changes", "Fluorite oxides with 2 La on cation sites, 2 Ga on cation sites and 2 anion vacancies, in a cell of 32 formula units, stress-free: the host changes", "ZrO2 with n La on cation sites, n Ga on cation sites and n anion vacancies, in a cell of 32 formula units, stress-free: the number n changes", "ZrO2 with 2 X on cation sites, 2 Ga on cation sites and 2 anion vacancies, in a cell of 32 formula units, stress-free: the element X changes"], "method": "Plane-wave PAW DFT in our DFT code, at 0 K, in a neutral periodic cell of 32 formula units, Zr28La2Ga2O62, with a smooth cutoff centred at 570 eV (510 in HSE06). Structures were searched with the learned potential PET-MAD, and relaxed on the forces of r²SCAN+rVV10. The cations are in one fixed quasi-random arrangement. Vacancies and guest anions are on the lowest sites that a search of each stress-free phase found. The search for the tetragonal phase leans against forms in which Hf and Zr lose their eighth bond, so such a form can lie lower. The cell's edges are relaxed and its angles held, but for the monoclinic one. Values in r²SCAN, PBEsol, LDA and HSE06 are each relaxed again in that functional, on its own lattice. Gaps are between the last filled and the first empty level on four k-points that include Γ, after a search for lower electronic states. Optical permittivities and Born charges are by perturbation theory, on k-points that our DFT code refines. The ions' harmonic response, the stiffness and the Berry phases are by finite differences on the k-point (¼, ¼, ¼), and in HSE06 on those four points.", "definitions": "Permittivities are relative and at fixed strain, stiffnesses are at fixed field, and piezoelectric constants are the proper ones. All are those of one domain, with no part from moving walls, hopping defects or a change of phase. Axes 1, 2 and 3 are x, y and z, which lie along or near each cell's a, b and c. In the polar phase a is the long axis, and c points along the polarisation as counted from the fluorite structure. The tetragonal phase has a cell like the fluorite's, and its fourfold axis is that of its largest shift, which is usually a. d33f is along c, with the plane across it clamped. A mean is a third of the trace. The effective polar frequency is that at which one vibration with all the Born charges' strength would give the ions' part of the permittivity. The shifts are means along axis 3, for a field or a strain along it, and linearity is tested only there. Coordinations are Hoppe's effective ones.", "known_errors": ["Mean errors of r²SCAN+rVV10 against measurements at room temperature, with marks that were set beforehand: monoclinic and polar fluorites' static permittivity, 17% on 4 values (mark 25%); bulk yttria-stabilised zirconia's static permittivity, 21% on 4 values (mark 20%) and 44% on 1 change with doping, which misses; doped tetragonal and cubic films' static permittivity, 41% on 6 values (mark 25%), which misses; yttria-stabilised zirconia's optical permittivity, 9% on 1 value (mark 10%).", "For HfO2 and its alloys alone, the sizes were off by these amounts: static permittivity −31 to +145% (8 values).", "For ZrO2 and its alloys alone, the sizes were off by these amounts: static permittivity −11 to +27% (6 values); optical permittivity +9% (1 value).", "Laboratories differ by up to about half on these permittivities. Stiffnesses, piezoelectric constants, strained films and uncompensated vacancies weren't checked against measurements.", "Against denser k-meshes, in one or two doped cells, the semilocal permittivities, stiffnesses and e33 moved by 0.2% at most, and the shears' e by under 2%, but the one k-point splits tetragonal HfO2's two equal principal values by up to 6%.", "In 16 polar cells VASP, along our DFT code's patterns of shifts, differed on average by 2.9% in the ions' part of ε33, 3.7% in e33 and 0.6% in C33.", "In 3 doped hafnias, the standard deviation between two or three quasi-random arrangements was 0 to 2% in the monoclinic phase's mean static permittivity, 1 to 5% in the polar one's, 18 to 39% in the tetragonal one's and 7 to 43% in e33.", "In 5 doped zirconias, the standard deviation between two or three quasi-random arrangements was 0 to 1% in the monoclinic phase's mean static permittivity, 1 to 10% in the polar one's, 2 to 7% in the tetragonal one's and 3 to 32% in e33."], "doubts": ["Some of these results are doubtful; see the notes after them."], "phases": {"polar orthorhombic (Pca2₁)": {"mean_static_permittivity": {"r²SCAN+rVV10": 38.0, "r²SCAN": 34.8, "PBEsol": 40.6, "HSE06": 31.4}, "static_permittivity_11_22_33": {"r²SCAN+rVV10": [21.4, 30.0, 62.7], "r²SCAN": [21.7, 30.8, 51.8], "PBEsol": [22.7, 32.0, 67.1], "HSE06": [21.1, 29.4, 43.6]}, "mean_optical_permittivity": {"r²SCAN+rVV10": 4.91, "r²SCAN": 4.88, "PBEsol": 5.36, "HSE06": 4.55}, "e33_C_per_m2": {"r²SCAN+rVV10": -0.93, "r²SCAN": -0.83, "PBEsol": -0.98, "HSE06": -0.86}, "e31_C_per_m2": {"r²SCAN+rVV10": 1.24, "r²SCAN": 0.19, "PBEsol": 1.7, "HSE06": -0.42}, "e32_C_per_m2": {"r²SCAN+rVV10": -2.9, "r²SCAN": -2.15, "PBEsol": -2.91, "HSE06": -1.71}, "e15_C_per_m2": {"r²SCAN+rVV10": 0.0, "r²SCAN": -0.08, "PBEsol": 0.0, "HSE06": -0.11}, "e24_C_per_m2": {"r²SCAN+rVV10": 0.92, "r²SCAN": 0.92, "PBEsol": 0.9, "HSE06": 0.82}, "d33_pm_per_V": {"r²SCAN+rVV10": 0.7, "r²SCAN": 0.2, "PBEsol": 0.1, "HSE06": -0.4}, "d31_pm_per_V": {"r²SCAN+rVV10": 17.4, "r²SCAN": 7.2, "PBEsol": 24.2, "HSE06": 2.0}, "d32_pm_per_V": {"r²SCAN+rVV10": -18.9, "r²SCAN": -10.3, "PBEsol": -23.9, "HSE06": -6.2}, "d15_pm_per_V": {"r²SCAN+rVV10": 0.4, "r²SCAN": -1.9, "PBEsol": 0.4, "HSE06": -3.3}, "d24_pm_per_V": {"r²SCAN+rVV10": 21.0, "r²SCAN": 19.8, "PBEsol": 21.1, "HSE06": 16.1}, "d33f_pm_per_V": {"r²SCAN+rVV10": -2.01, "r²SCAN": -1.92, "PBEsol": -2.33, "HSE06": -2.1}, "C11_C22_C33_GPa": {"r²SCAN+rVV10": [280, 353, 362], "r²SCAN": [263, 352, 356], "PBEsol": [268, 338, 349], "HSE06": [256, 361, 362]}, "C23_C13_C12_GPa": {"r²SCAN+rVV10": [131, 97, 129], "r²SCAN": [128, 88, 114], "PBEsol": [125, 96, 127], "HSE06": [126, 80, 105]}, "C44_C55_C66_GPa": {"r²SCAN+rVV10": [50, 43, 63], "r²SCAN": [51, 38, 63], "PBEsol": [47, 38, 57], "HSE06": [55, 35, 64]}, "Hill_bulk_and_shear_moduli_GPa": {"r²SCAN+rVV10": [187, 66], "r²SCAN": [177, 65], "PBEsol": [180, 60], "HSE06": [172, 67]}, "gap_eV": {"r²SCAN+rVV10": 3.98, "r²SCAN": 4.03, "PBEsol": 3.54, "HSE06": 5.17}, "lattice_constants_A": {"r²SCAN+rVV10": [5.275, 5.094, 5.124], "r²SCAN": [5.298, 5.105, 5.137], "PBEsol": [5.26, 5.083, 5.113], "HSE06": [5.286, 5.089, 5.123]}, "no_value": {"LDA": "It relaxed to a structure nearer to the tetragonal phase. It ended 0.30 Å rms from the pure tetragonal phase, with 3 atoms over 0.7 Å from its sites, and 17% of the way to the antipolar phase."}, "what_explains_them_in_r²SCAN+rVV10": {"volume_per_cation_site_A3": 34.43, "density_g_per_cm3": 5.974, "by_element": {"La": {"coordination": 7.3, "bond_A": 2.427, "bader_charge_e": 2.15, "mean_born_charge_e": 4.24, "shift_against_O_pm_per_MV_per_cm": 7.01, "shift_against_O_pm_per_percent_of_strain": -1.43}, "Zr": {"coordination": 6.3, "bond_A": 2.134, "bader_charge_e": 2.68, "mean_born_charge_e": 5.31, "shift_against_O_pm_per_MV_per_cm": 10.12, "shift_against_O_pm_per_percent_of_strain": -0.71}, "Ga": {"coordination": 4.6, "bond_A": 1.94, "bader_charge_e": 2.0, "mean_born_charge_e": 3.47, "shift_against_O_pm_per_MV_per_cm": 5.19, "shift_against_O_pm_per_percent_of_strain": -0.73}, "O": {"coordination": 3.2, "bond_A": 2.128, "bader_charge_e": -1.34, "mean_born_charge_e": -2.65}}, "largest_shear_stress_that_the_held_shape_leaves_GPa": 0.4, "anions'_mean_polar_shift_A": 0.171, "vacancies'_and_guest_anions'_sites": [{"what": "anion vacancy", "bonded_sites": ["Ga", "Zr", "Zr"], "nearest_dopant_A": 2.1, "nearest_vacancy_A": 5.3}, {"what": "anion vacancy", "bonded_sites": ["Zr", "Zr", "Zr"], "nearest_dopant_A": 3.7, "nearest_vacancy_A": 5.3}], "effective_polar_frequency_per_cm": 229, "ions'_part_of_the_permittivity_33": {"linear": 57.8, "between fields of ±1 MV/cm": 193.6}, "with_the_ions_clamped": {"e33_C_per_m2": 0.44, "C33_GPa": 420}, "ions'_part_of_e33_C_per_m2": {"linear": -1.37, "between strains of ±0.5%": -1.39}}}, "tetragonal (P4₂/nmc)": {"mean_static_permittivity": {"r²SCAN+rVV10": 31.0, "r²SCAN": 31.3, "PBEsol": 33.3, "LDA": 29.8, "HSE06": 29.9}, "static_permittivity's_principal_values": {"r²SCAN+rVV10": [26.1, 29.5, 37.4], "r²SCAN": [26.8, 30.2, 36.9], "PBEsol": [27.5, 31.5, 41.0], "LDA": [26.1, 28.4, 35.0], "HSE06": [26.0, 29.0, 34.7]}, "mean_optical_permittivity": {"r²SCAN+rVV10": 4.95, "r²SCAN": 4.92, "PBEsol": 5.39, "LDA": 5.38, "HSE06": 4.59}, "Hill_bulk_and_shear_moduli_GPa": {"r²SCAN+rVV10": [203, 70]}, "gap_eV": {"r²SCAN+rVV10": 4.4, "r²SCAN": 4.39, "PBEsol": 3.91, "LDA": 3.94, "HSE06": 5.56}, "lattice_constants_A": {"r²SCAN+rVV10": [5.165, 5.166, 5.114], "r²SCAN": [5.178, 5.182, 5.126], "PBEsol": [5.15, 5.152, 5.102], "LDA": [5.108, 5.107, 5.065], "HSE06": [5.161, 5.165, 5.109]}, "share_of_Hf_and_Zr_with_eight_bonds_of_those_that_vacancies_allow": {"r²SCAN+rVV10": 0.71, "r²SCAN": 0.67, "PBEsol": 0.71, "LDA": 0.71, "HSE06": 0.62}, "what_explains_them_in_r²SCAN+rVV10": {"volume_per_cation_site_A3": 34.12, "density_g_per_cm3": 6.028, "by_element": {"La": {"coordination": 7.9, "bond_A": 2.44, "bader_charge_e": 2.16, "mean_born_charge_e": 4.22, "shift_against_O_pm_per_MV_per_cm": 0.96}, "Zr": {"coordination": 6.6, "bond_A": 2.148, "bader_charge_e": 2.69, "mean_born_charge_e": 5.35, "shift_against_O_pm_per_MV_per_cm": 1.23}, "Ga": {"coordination": 4.0, "bond_A": 1.879, "bader_charge_e": 1.95, "mean_born_charge_e": 3.14, "shift_against_O_pm_per_MV_per_cm": 0.93}, "O": {"coordination": 3.2, "bond_A": 2.137, "bader_charge_e": -1.35, "mean_born_charge_e": -2.65}}, "largest_shear_stress_that_the_held_shape_leaves_GPa": 1.2, "anions'_mean_tetragonal_shift_along_a_b_c_A": [0.19, 0.17, 0.02], "vacancies'_and_guest_anions'_sites": [{"what": "anion vacancy", "bonded_sites": ["Ga", "Zr", "Zr", "Zr"], "nearest_dopant_A": 2.1, "nearest_vacancy_A": 6.6}, {"what": "anion vacancy", "bonded_sites": ["Zr", "Zr", "Zr", "Zr"], "nearest_dopant_A": 4.3, "nearest_vacancy_A": 6.6}], "effective_polar_frequency_per_cm": 258, "ions'_part_of_the_permittivity_33": {"linear": 29.1, "between fields of ±1 MV/cm": 29.2}}}, "monoclinic (P2₁/c)": {"mean_static_permittivity": {"r²SCAN+rVV10": 22.4, "r²SCAN": 22.1, "PBEsol": 22.0, "LDA": 21.6, "HSE06": 20.4}, "static_permittivity's_principal_values": {"r²SCAN+rVV10": [18.3, 22.8, 26.0], "r²SCAN": [18.6, 22.4, 25.3], "PBEsol": [18.8, 22.9, 24.5], "LDA": [18.1, 22.5, 24.2], "HSE06": [17.5, 20.9, 22.9]}, "mean_optical_permittivity": {"r²SCAN+rVV10": 4.79, "r²SCAN": 4.74, "PBEsol": 5.18, "LDA": 5.19, "HSE06": 4.41}, "Hill_bulk_and_shear_moduli_GPa": {"r²SCAN+rVV10": [162, 77]}, "gap_eV": {"r²SCAN+rVV10": 4.21, "r²SCAN": 4.24, "PBEsol": 3.7, "LDA": 3.68, "HSE06": 5.4}, "lattice_constants_A": {"r²SCAN+rVV10": [5.313, 5.142, 5.218], "r²SCAN": [5.342, 5.166, 5.225], "PBEsol": [5.313, 5.148, 5.206], "LDA": [5.255, 5.098, 5.171], "HSE06": [5.334, 5.166, 5.207]}, "what_explains_them_in_r²SCAN+rVV10": {"angles_deg": [90.0, 90.0, 97.8], "volume_per_cation_site_A3": 35.31, "density_g_per_cm3": 5.825, "by_element": {"La": {"coordination": 6.9, "bond_A": 2.408, "bader_charge_e": 2.15, "mean_born_charge_e": 4.26, "shift_against_O_pm_per_MV_per_cm": 0.63}, "Zr": {"coordination": 6.5, "bond_A": 2.137, "bader_charge_e": 2.68, "mean_born_charge_e": 5.25, "shift_against_O_pm_per_MV_per_cm": 0.7}, "Ga": {"coordination": 4.5, "bond_A": 1.951, "bader_charge_e": 1.99, "mean_born_charge_e": 3.49, "shift_against_O_pm_per_MV_per_cm": 1.58}, "O": {"coordination": 3.3, "bond_A": 2.133, "bader_charge_e": -1.34, "mean_born_charge_e": -2.62}}, "largest_shear_stress_that_the_held_shape_leaves_GPa": 1.8, "vacancies'_and_guest_anions'_sites": [{"what": "anion vacancy", "bonded_sites": ["Ga", "Zr", "Zr"], "nearest_dopant_A": 2.1, "nearest_vacancy_A": 8.6}, {"what": "anion vacancy", "bonded_sites": ["Ga", "Zr", "Zr"], "nearest_dopant_A": 2.2, "nearest_vacancy_A": 8.6}], "effective_polar_frequency_per_cm": 310, "ions'_part_of_the_permittivity_33": {"linear": 18.1, "between fields of ±1 MV/cm": 18.1}}}}, "changes": {"from": "ZrO2, stress-free", "the polar phase's mean static permittivity": {"r²SCAN+rVV10": 13.0, "r²SCAN": 9.0, "PBEsol": 14.2, "HSE06": 6.6, "methods_agree_on_the_sign": "yes"}, "the polar phase's e33, in C/m²": {"r²SCAN+rVV10": 0.73, "r²SCAN": 0.65, "PBEsol": 0.58, "HSE06": 0.55, "methods_agree_on_the_sign": "yes"}, "the polar phase's d33 with its plane clamped, in pm/V": {"r²SCAN+rVV10": 2.42, "r²SCAN": 1.98, "PBEsol": 1.96, "HSE06": 1.46, "methods_agree_on_the_sign": "yes"}, "the tetragonal phase's mean static permittivity": {"r²SCAN+rVV10": -17.7, "r²SCAN": -25.5, "PBEsol": -18.2, "LDA": -10.4, "HSE06": -22.4, "methods_agree_on_the_sign": "yes"}, "the monoclinic phase's mean static permittivity": {"r²SCAN+rVV10": 2.6, "r²SCAN": 2.0, "PBEsol": 1.4, "LDA": 2.1, "HSE06": 1.2, "methods_agree_on_the_sign": "yes"}}, "r²SCAN+rVV10_structure_of_the_polar_phase": {"cell_A": [[10.551, 0.0, 0.0], [0.0, 10.189, 0.0], [0.0, 0.0, 10.249]], "fractional_positions": {"La": "0.0069 0.0060 0.0009; 0.5002 0.4879 0.4853", "Zr": "0.9786 0.9918 0.5077; 0.0114 0.7539 0.7479; 0.0197 0.7612 0.2533; 0.9895 0.4994 0.9897; 0.9834 0.4961 0.4951; 0.0044 0.2596 0.7474; 0.9830 0.2583 0.2494; 0.7570 0.9906 0.7583; 0.7692 0.9824 0.2393; 0.7340 0.7476 0.9850; 0.7354 0.7615 0.5080; 0.7658 0.5069 0.2383; 0.7331 0.2675 0.0051; 0.7438 0.2571 0.5123; 0.5019 0.0014 0.9953; 0.4794 0.9950 0.5057; 0.5092 0.7468 0.7489; 0.5168 0.7618 0.2481; 0.4868 0.4857 0.0123; 0.5127 0.2538 0.7538; 0.2630 0.9878 0.7566; 0.2709 0.9871 0.2364; 0.2431 0.7448 0.9932; 0.2365 0.7597 0.5061; 0.2654 0.4897 0.7570; 0.2540 0.4930 0.2479; 0.2402 0.2584 0.0099; 0.2377 0.2662 0.5167", "Ga": "0.7728 0.5018 0.7421; 0.4947 0.2389 0.2461", "O": "0.8613 0.8584 0.8726; 0.8825 0.8583 0.6280; 0.8659 0.8617 0.3787; 0.8862 0.8603 0.1358; 0.9234 0.5965 0.8236; 0.8171 0.5939 0.5783; 0.9299 0.5999 0.3253; 0.8263 0.6013 0.0746; 0.8455 0.3688 0.8657; 0.8955 0.3561 0.6125; 0.8439 0.3750 0.3708; 0.8891 0.3708 0.1165; 0.9074 0.1131 0.8282; 0.8198 0.0952 0.5943; 0.8893 0.1168 0.3604; 0.8426 0.1272 0.1145; 0.6091 0.8759 0.8694; 0.6354 0.9010 0.6226; 0.6158 0.9142 0.3662; 0.6466 0.8856 0.1133; 0.6748 0.6373 0.8231; 0.5704 0.6772 0.5754; 0.6716 0.6501 0.3380; 0.5719 0.6538 0.0789; 0.5931 0.3659 0.8936; 0.6554 0.3833 0.6467; 0.6071 0.3049 0.3702; 0.6408 0.4004 0.1270; 0.6587 0.1257 0.8730; 0.5764 0.1515 0.5873; 0.5883 0.1375 0.1260; 0.3653 0.8551 0.8760; 0.3841 0.8640 0.6281; 0.3661 0.8574 0.3758; 0.3984 0.8642 0.1246; 0.4253 0.5910 0.8382; 0.3187 0.6085 0.5978; 0.4213 0.5991 0.2986; 0.3140 0.5777 0.0704; 0.3546 0.3553 0.8856; 0.3797 0.3492 0.6377; 0.3330 0.3692 0.3809; 0.3902 0.3457 0.1385; 0.4234 0.0931 0.8270; 0.3181 0.0962 0.5843; 0.4003 0.1102 0.3376; 0.3336 0.0909 0.0683; 0.1243 0.8718 0.8654; 0.1333 0.8936 0.6225; 0.1135 0.9118 0.3692; 0.1549 0.8667 0.1260; 0.1645 0.6349 0.8401; 0.0659 0.6596 0.5761; 0.1746 0.6503 0.3418; 0.0719 0.6475 0.0878; 0.1060 0.3774 0.8762; 0.1365 0.3997 0.6268; 0.0938 0.3603 0.3795; 0.1310 0.3838 0.1237; 0.1631 0.1376 0.8567; 0.0739 0.1538 0.5797; 0.1208 0.1317 0.1830"}}, "notes_on_the_results": {"doubts": ["In every method the polar cell lies 38 to 40% of the way from the pure phase to the tetragonal phase, so its piezoelectric constants can be far from an undistorted one's.", "The polar phase's ions don't respond linearly to fields of ±1 MV/cm in r²SCAN+rVV10, so its linear values may hold only for much smaller ones.", "In every method the tetragonal cell has distorted with the cell's own period, and only 62 to 71% of the Hf and Zr that could have eight bonds keep them. That can halve its permittivity."]}, "run_times": ["one phase's search with PET-MAD, and its r²SCAN+rVV10 relaxations in our DFT code, 6 runs (94 atoms): 1,023 to 3,800 s each on 8 vCPUs (AMD EPYC, Intel Xeon).", "r²SCAN+rVV10 relaxations and responses to fields and strains, for 3 phases, in our DFT code (94 atoms): 1,971 s on 16 vCPUs (AMD EPYC).", "the phases relaxed again in r²SCAN, in our DFT code, with steps from PET-MAD (94 atoms): 204 s on 8 vCPUs (AMD EPYC).", "r²SCAN relaxations and responses to fields and strains, for 3 phases, in our DFT code (94 atoms): 1,728 s on 16 vCPUs (AMD EPYC).", "the phases relaxed again in PBEsol, in our DFT code, with steps from PET-MAD (94 atoms): 148 s on 8 vCPUs (AMD EPYC).", "PBEsol relaxations and responses to fields and strains, for 3 phases, in our DFT code (94 atoms): 927 s on 16 vCPUs (AMD EPYC).", "the phases relaxed again in LDA, in our DFT code, with steps from PET-MAD (94 atoms): 215 s on 8 vCPUs (AMD EPYC).", "LDA relaxations and responses to fields and strains, for 2 phases, in our DFT code (94 atoms): 425 s on 16 vCPUs (AMD EPYC).", "HSE06 relaxations and responses to fields and strains, for 3 phases, in our DFT code (94 atoms): 375 s on one H200."]}